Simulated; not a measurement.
{"formula": "Mg3TeO6", "space_group": "R3", "property": "relaxed structure and formation energy", "method": {"name": "r²SCAN", "program": "dft", "known_error": "On oxides and halides in our tests, it missed measured formation enthalpies by 0.07 eV per atom and volumes by 1% on average. Its competing phases and elements may have used any of our builds. Put on one zero, their energies agreed within 0.13 meV per atom in nine of ten, but about one magnetic run in fifty ended in another state."}, "notes": ["A learned potential took the relaxation's first steps, and DFT finished it. No distortion of lower symmetry was looked for, except any that an order of spins or orbitals brings, so the crystal may be unstable against one.", "The values with spin–orbit coupling rest on a further run, with no atom moved. All the others leave it out.", "The hull is built from a list of measured and predicted phases of these elements, in the same method. Most of those were relaxed by a learned potential and then loosely by DFT, which in a few left the potential's cell as it was.", "A label such as Mg1 counts that element's sites, in the structure's order.", "The formation energy is relative to hcp Mg, trigonal Te and O₂ molecules.", "The gap in r²SCAN is typically 20 to 30% too narrow, by our tests."], "structure": {"cell": {"a": 5.146, "c": 13.839}, "sites": [["Mg", "3a", 0, 0, 0], ["Mg", "3a", 0, 0, 0.2104], ["Mg", "3a", 0, 0, 0.4938], ["Te", "3a", 0, 0, 0.6991], ["O", "9b", 0.0352, 0.6983, 0.7698], ["O", "9b", 0.0451, 0.372, 0.2761]], "relaxed_in": "r²SCAN", "before_relaxation": {"source": "a calculated one from the Open Quantum Materials Database", "space_group": "R3", "cell": {"a": 5.132, "c": 13.765}, "sites": [["Mg", "3a", 0, 0, 0], ["Mg", "3a", 0, 0, 0.2112], ["Mg", "3a", 0, 0, 0.4943], ["Te", "3a", 0, 0, 0.6998], ["O", "9b", 0.0355, 0.6947, 0.7709], ["O", "9b", 0.0424, 0.3708, 0.2754]]}}, "values": {"formation_energy_eV_per_atom": -2.326, "energy_above_hull_meV_per_atom": 10, "cohesive_energy_eV_per_atom": 4.77, "band_gap_eV": 3.94, "gap_is_direct": false, "least_direct_gap_eV": 4.04, "density_g_per_cm3": 4.65, "volume_Å3_per_atom": 10.58, "magnetic_order": "none", "formation_energy_with_spin_orbit_eV_per_atom": -2.319, "band_gap_with_spin_orbit_eV": 3.94, "least_direct_gap_with_spin_orbit_eV": 4.03, "dimensions_of_bonding": 3, "is_polar": true, "nearest_neighbours_Å": {"Te–O": 1.92, "Mg–O": 2.02}, "neighbours": {"Mg1": "6 O (3 at 2.02 and 3 at 2.16 Å) [MgO₆ octahedron, angles 79 to 106°]", "Mg2": "6 O (3 at 2.02 and 3 at 2.20 Å) [MgO₆ octahedron, angles 79 to 101°]", "Mg3": "6 O (3 at 2.05 and 3 at 2.19 Å) [MgO₆ octahedron, angles 73 to 106°]", "Te": "6 O (3 at 1.92 and 3 at 1.95 Å) [TeO₆ octahedron, angles 84 to 96°]", "O1": "1 Te at 1.92 Å and 3 Mg (1 at 2.05, 1 at 2.16 and 1 at 2.20 Å)", "O2": "1 Te at 1.95 Å and 3 Mg (2 at 2.02 and 1 at 2.19 Å)"}, "shortest_distances_of_other_pairs_Å": {"Mg–Mg": 2.91}, "lowest_mixture_of_other_formulas": [{"formula": "Mg2TeO5", "space_group": "C2/c", "share_of_atoms": 0.8, "formation_energy_eV_per_atom": -2.116, "structure_is_from": "Alexandria"}, {"formula": "MgO", "space_group": "Fm-3m", "share_of_atoms": 0.2, "formation_energy_eV_per_atom": -2.973, "structure_is_from": "the Materials Project"}], "energy_above_that_mixture_meV_per_atom": -39}, "measured": ["Measured on Mg3TeO6 (R-3): density 4.45 g/cm³ (single crystal, X-ray density, X-ray diffraction).", "Measured on Mg3TeO6 (rhombohedral Mg3TeO6 type, R-3): density 4.47 g/cm³ (X-ray density)."], "notes_on_the_results": {"notes": ["Through its 6 O, Mg1 shares a face with 1 Mg, edges with 3 Te, and corners with 9 Mg (Mg–O–Mg 116 to 130°). Through its 6 O, Mg2 shares a face with 1 Mg, edges with 3 Mg, and corners with 3 Mg (Mg–O–Mg 116°) and 6 Te. Through its 6 O, Mg3 shares a face with 1 Te, edges with 3 Mg, and corners with 6 Mg (Mg–O–Mg 124 to 130°) and 3 Te. Through its 6 O, Te shares a face with 1 Mg, edges with 3 Mg, and corners with 9 Mg.", "The crystal lies 10 meV per atom above another structure of this formula, one from the Materials Project in space group R-3. That structure has a formation energy of −2.336 eV per atom and 11.0 Å³ per atom, and is listed with 20 atoms in its primitive cell. On its own mesh of k-points, that structure's gap is 4.0 eV in r²SCAN. The Materials Project or the COD lists a sample in that space group.", "No moments survive from a start with parallel spins.", "The band gap is indirect, from a point near k = (0.33, −0.13, 0.23) to Γ. The least direct gap lies at Γ. Here k is in the reciprocal axes of the conventional cell."]}, "run_times": {"relaxation_and_ground_state": ["The learned potential PET-MAD, first guess at the structure, which DFT may not use (10 atoms): 12 s on 4 vCPUs (Intel Xeon).", "r²SCAN single point, 3 runs (10 atoms): from 7 s (4×4×4 k-mesh) to 11 s (98 k-points, spin-polarised) on 4 vCPUs (AMD EPYC), summing to 28 s.", "r²SCAN relaxation (10 atoms, 98 k-points, 5 steps): 10 s on 4 vCPUs (AMD EPYC).", "r²SCAN single point with band energies, 3 runs (10 atoms, 98 k-points): from 6 s (bands at 15 k-points) to 16 s (bands at 91 k-points) on 4 vCPUs (AMD EPYC), summing to 31 s.", "r²SCAN+SOC single point with band energies (10 atoms, 4×4×4 k-mesh, bands at 10 k-points): 12 s on 4 vCPUs (AMD EPYC).", "Together these used 6.2 vCPU-minutes."]}}